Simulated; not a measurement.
{"formula": "Ba3Au2In3", "space_group": "Cmcm", "property": "Mössbauer parameters", "of": {"nucleus": "197Au"}, "method": {"name": "r²SCAN", "program": "dft", "known_error": "Those of linear gold(I) were 11 to 38% too small, and those of square-planar gold(III) up to 1.9 mm/s off, most of all where the measured one is near zero."}, "notes": ["Spin–orbit coupling is left out, which can move the gradients at and beside Au and In. In our tests it moved some heavy elements' by next to nothing, and Bi's in Bi₂Se₃ by over half.", "The line was fitted to shifts from −1.47 to +2.45 mm/s, so one outside that range may be further off."], "structure": {"cell": {"a": 4.767, "b": 12.193, "c": 17.896}, "sites": [["Ba", "4c", 0, 0.1654, 0.25], ["Ba", "8f", 0, 0.4563, 0.1062], ["Au", "8f", 0, 0.254, 0.6145], ["In", "4c", 0, 0.871, 0.25], ["In", "8f", 0, 0.1729, 0.0363]], "relaxed_in": "r²SCAN", "starting_structure": "a calculated one from the Alexandria database"}, "values": {"sites": {"Au": {"isomer_shift_mm_per_s": null, "quadrupole_splitting_mm_per_s": 2.64, "Vzz_1e21_V_per_m2": 23.9, "asymmetry": 0.5, "Vzz_axis": "at 72° to its shortest bond (to In)"}}}, "ground_state": {"method": "r²SCAN", "program": "dft", "energy_above_hull_meV_per_atom": 65, "magnetic_order": "none"}, "notes_on_the_results": {"notes": ["The parameters are for atoms at rest. Velocities are for the γ ray of 77.3 keV. The splitting has the sign of eQVzz, for the ground level's tabulated quadrupole moment Q of +547 mb (Stone, IAEA, INDC(NDS)-0833, 2021).", "At Au the isomer shift comes out as +4.72 mm/s.", "By Löwdin's projections in the DFT code, Au's d orbitals hold 9.65 electrons, and dxy + dx²−y² − (dxz + dyz)/2 − dz² is −0.03, with z along the axis of Vzz. These counts move charge from anions to cations, so they compare only between sites with like neighbours, and to about 0.03 electron. A positive imbalance makes Vzz more positive, but uneven p orbitals, which aren't counted, often outweigh it.", "The isomer shift is against a source in Pt, from the density at the nucleus by a straight line that is fitted to the measured shifts of 12 sites. It misses those by nearly a fifth of their range, so the shift isn't given as a value."]}, "run_times": {"this_property": ["r²SCAN single point with electric field gradients (16 atoms, 480 k-points): 10 min on 4 vCPUs (Intel Xeon).", "r²SCAN single point with electric field gradients on a coarser k-mesh as a check (16 atoms, 192 k-points): 3.9 min on 4 vCPUs (Intel Xeon).", "r²SCAN single point (16 atoms, 192 k-points): 39 s on 16 vCPUs (AMD EPYC).", "Together these used 66 vCPU-minutes."]}}